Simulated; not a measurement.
{"formula": "Cs3(NH3)4F3", "space_group": "I-43d", "property": "effective masses", "method": {"name": "r²SCAN without spin–orbit coupling or phonons, as the bare bands' conductivity masses, averaged over each edge's carriers at 300 K", "program": "The DFT code and BoltzTraP2 26.3.1", "known_error": "We have no test on bands as narrow as its holes', whose masses depend strongly on the functional, and whose real carriers often hop as small polarons, while in our tests the electrons' masses of 12 semiconductors were 8% off HSE06's."}, "notes": ["The distance to the next band is the least at one k-point, among the states within 0.1 eV of the edge.", "The remaining notes are on the crystal's structure and ground state.", "The gap in r²SCAN is typically 20 to 30% too narrow, by our tests."], "values": {"electron_mass_mₑ": 0.45, "electron_density_of_states_mass_mₑ": 0.44, "effective_density_of_conduction_states_at_300_K_per_cm3": 7.4e+18, "conduction_bottom_at": "Γ", "distance_to_the_next_conduction_band_eV": 1.53, "hole_mass_mₑ": 8.3, "hole_density_of_states_mass_mₑ": 11, "effective_density_of_valence_states_at_300_K_per_cm3": 9.2e+20, "valence_top_at": "Γ", "distance_to_the_next_valence_band_eV": 0.0}, "structure": {"cell": {"a": 10.267}, "sites": [["Cs", "12a", 0.375, 0, 0.25], ["N", "16c", 0.0968, 0.0968, 0.0968], ["H", "48e", 0.0195, 0.0591, 0.1471], ["F", "12b", 0.875, 0, 0.25]], "relaxed_in": "r²SCAN", "starting_structure": "a calculated one from the Materials Project"}, "ground_state": {"method": "r²SCAN", "program": "dft", "energy_above_hull_meV_per_atom": 0, "magnetic_order": "none"}, "notes_on_the_results": {"notes": ["Three bands meet at the valence top."]}, "run_times": {"this_property": ["r²SCAN single point with band energies, 5 runs (44 atoms, 3×3×3 k-mesh): from 9 s (bands at 10 k-points) to 76 s (bands at 320 k-points) on 16 vCPUs (AMD EPYC), summing to 3.0 min.", "BoltzTraP2, band interpolation and Boltzmann transport (44 atoms, 9 bands, 67 irreducible k-points): 4 s on 4 vCPUs (AMD EPYC).", "Together these used 48 vCPU-minutes."]}}